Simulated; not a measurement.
{"formula": "SrPbO3", "space_group": "Pnma", "property": "relaxed structure and ground state", "method": {"name": "PBE0", "program": "dft", "in_general": "The crystal is relaxed with density functional theory in a plane-wave PAW code, using PBE0, a hybrid functional with a quarter of exact exchange, with spin. DFT starts from a learned potential's guess (PET-MAD or PET-OMat) where that lies near the starting structure, and from the starting structure too where the guess goes far. A few collinear magnetic orders are tried wherever a moment survives, and the relaxation keeps the starting symmetry unless such an order lowers it. All this is at 0 K, for perfectly ordered crystals, without zero-point energy, spin–orbit coupling, a Hubbard U or long-range dispersion forces. Here r²SCAN relaxes each crystal first and searches its magnetic orders. PBE0 then relaxes it again on a coarser k-mesh, and its energy is corrected to the usual mesh by the change that r²SCAN shows between the two. In HSE06, where we tested it, that leaves an error of about 2 meV per atom in an insulator, and up to 20 in a metal. Where both functionals give a crystal no moments and a gap of over 0.15 eV, and r²SCAN shows that the coarser mesh displaces its structure, that is corrected in the same way."}, "structure": {"cell": {"a": 5.975, "b": 8.322, "c": 5.85}, "sites": [["Sr", "4c", 0.0467, 0.25, 0.4881], ["Pb", "4a", 0, 0, 0], ["O", "4c", 0.4652, 0.25, 0.5943], ["O", "8d", 0.2059, 0.5499, 0.7032]], "relaxed_in": "PBE0", "starting_structure": "a measured one from the Crystallography Open Database", "before_relaxation": {"space_group": "Pnma", "cell": {"a": 5.964, "b": 8.32, "c": 5.86}, "sites": [["Sr", "4c", 0.0453, 0.25, 0.4879], ["Pb", "4a", 0, 0, 0], ["O", "4c", 0.4654, 0.25, 0.6129], ["O", "8d", 0.204, 0.553, 0.7046]]}}, "values": {"volume_Å3_per_atom": 14.54, "density_g_per_cm3": 7.83, "formation_energy_eV_per_atom": -1.733, "band_gap_eV": 2.08, "least_direct_gap_eV": 2.08, "magnetic_order": "none"}, "measured": ["Measured at an unlisted temperature: a = 5.964 Å, b = 8.320 Å and c = 5.860 Å (Zeitschrift für Naturforschung B 30, 277, 1975; COD 2002889). The relaxed volume is the same. In the measured cell, the relaxed fractional coordinates put every atom within 0.11 Å of its measured place."], "notes_on_the_results": {"notes": ["Relaxed SrPbO₃: space group Pnma, 20 atoms in the primitive cell, 14.54 Å³ per atom, 7.83 g/cm³", "Neighbours: Sr has 8 O at 2.49 to 2.95 Å [2 more O at 3.44 to 3.53 Å]. Pb has 6 O (4 at 2.16 and 2 at 2.17 Å) [PbO₆ octahedron]. O1 has 2 Pb at 2.16 Å (148° apart) and 2 Sr at 2.49 and 2.58 Å. O2 has 2 Pb at 2.16 and 2.17 Å (150° apart) and 3 Sr (1 at 2.51, 1 at 2.78 and 1 at 2.95 Å). The shortest Sr–Pb distance is 3.42 Å.", "Formation energy: −1.733 eV per atom, from fcc Sr (space group Fm-3m), fcc Pb (space group Fm-3m) and O₂ molecules.", "Magnetism: no moments.", "r²SCAN had relaxed the crystal to 14.76 Å³ per atom.", "Band gap (PBE0): 2.08 eV, direct, at Γ. On this structure r²SCAN's gap is 1.02 eV, and direct."]}, "run_times": {"this_calculation": ["r²SCAN single point, 3 runs (20 atoms): from 9 s (24 k-points) to 21 s (144 k-points) on 4 vCPUs (Intel Xeon), summing to 49 s.", "r²SCAN single point (20 atoms, 192 k-points): 12 s on 16 vCPUs (AMD EPYC).", "r²SCAN relaxation (20 atoms, 36 k-points, 5 steps): 5 s on 16 vCPUs (AMD EPYC).", "PBE0 relaxation (20 atoms, 24 k-points, 5 steps): 62 s on 16 vCPUs (AMD EPYC).", "r²SCAN single point with band energies (20 atoms, 36 k-points, bands at 72 k-points): 17 s on 16 vCPUs (AMD EPYC).", "r²SCAN single point with band energies (20 atoms, 36 k-points, bands at 18 k-points): 16 s on 4 vCPUs (Intel Xeon).", "PBE0 single point with band energies (20 atoms, 64 k-points, bands at 2 k-points): 2.0 min on 16 vCPUs (Intel Xeon).", "Together these used 63 vCPU-minutes."]}}